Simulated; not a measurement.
{"formula": "La4AlSi3", "space_group": "Pmm2", "property": "magnetic moments under pressure", "method": {"name": "r²SCAN, from cells of slightly less and more volume with the shape and atoms relaxed, at 0 K", "program": "dft", "known_error": "In our tests of r²SCAN on three strongly magnetic metals, the net moment's fall with pressure was within 12% of the measured one in two of them, but three times too small in YFe₂, and in 29 crystals whose d ln m/d ln V was 1 or more, another meta-GGA found no magnetic order in half, and typically differed by a factor of two in the rest."}, "notes": ["The remaining notes are on the crystal's structure and ground state.", "r²SCAN can give a metal moments that are too large, or that the real one lacks, and can choose the wrong order."], "structure": {"cell": {"a": 4.084, "b": 4.577, "c": 11.503}, "sites": [["La", "1a", 0, 0, 0], ["La", "1b", 0, 0.5, 0.4922], ["La", "1c", 0.5, 0, 0.2798], ["La", "1d", 0.5, 0.5, 0.784], ["Al", "1a", 0, 0, 0.701], ["Si", "1b", 0, 0.5, 0.2043], ["Si", "1c", 0.5, 0, 0.5684], ["Si", "1d", 0.5, 0.5, 0.0756]], "relaxed_in": "r²SCAN", "starting_structure": "a calculated one from the Alexandria database"}, "values": {"log_moment_slope_with_log_volume": 0.41, "hydrostatic_bulk_modulus_GPa": 62.8}, "ground_state": {"method": "r²SCAN", "program": "dft", "energy_above_hull_meV_per_atom": 17, "magnetic_order": "ferrimagnetic", "kind_of_order_is_decided_in_this_method": false}, "notes_on_the_results": {"notes": ["With 2% less and more volume (steps of 0.02 in ln V), and the shape and atoms relaxed, in the same magnetic order, the pressure changes by +1.30 and −1.21 GPa, which is a bulk modulus of 62.8 GPa. Each 1% of volume changes a by 0.35%, b by 0.32% and c by 0.33%.", "The integral of the spin density's size, which is 0.26 μB per atom, changes by −0.86% when squeezed and by +0.76% when stretched, so d ln m/d ln V is 0.41. The net moment changes by +0.020 and −0.019 μB per formula unit."]}, "run_times": {"this_property": ["r²SCAN relaxation in a fixed cell, 6 runs (8 atoms, 432 k-points, spin-polarised): from 26 s (1 step) to 61 s (3 steps) on 16 vCPUs (AMD EPYC), summing to 5.1 min."]}}